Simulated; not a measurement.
{"formula": "La4BiAs2P", "space_group": "P2/m", "property": "relaxed structure and formation energy", "method": {"name": "r²SCAN+rVV10", "program": "dft"}, "notes": ["A learned potential took the relaxation's first steps, and DFT finished it. No distortion of lower symmetry was looked for, except any that an order of spins or orbitals brings, so the crystal may be unstable against one.", "The values with spin–orbit coupling rest on a further run, with no atom moved. All the others leave it out.", "The hull is built from a list of measured and predicted phases of these elements, in the same method. Most of those were relaxed by a learned potential and then loosely by DFT, which in a few left the potential's cell as it was.", "Without spin–orbit coupling, which lowers free atoms of Tl, Pb, Bi and Po, the cohesive energy is too high.", "A label such as La1 counts that element's sites, in the structure's order.", "Our list of phases has no other structure of this formula, so none was compared."], "caution": "Some of these results are doubtful; see the notes after them.", "structure": {"cell": {"a": 7.662, "b": 4.418, "c": 7.68, "beta": 109.41}, "sites": [["La", "2m", 0.2524, 0, 0.7407], ["La", "2n", 0.2602, 0.5, 0.2641], ["Bi", "1a", 0, 0, 0], ["As", "1e", 0.5, 0.5, 0], ["As", "1g", 0.5, 0, 0.5], ["P", "1f", 0, 0.5, 0.5]], "relaxed_in": "r²SCAN+rVV10", "before_relaxation": {"source": "a calculated one from the Alexandria database", "space_group": "P2/m", "cell": {"a": 7.679, "b": 4.429, "c": 7.704, "beta": 109.38}, "sites": [["La", "2m", 0.2522, 0, 0.7396], ["La", "2n", 0.2604, 0.5, 0.2653], ["Bi", "1a", 0, 0, 0], ["As", "1e", 0.5, 0.5, 0], ["As", "1g", 0.5, 0, 0.5], ["P", "1f", 0, 0.5, 0.5]]}}, "values": {"formation_energy_eV_per_atom": -1.651, "energy_above_hull_meV_per_atom": 47, "cohesive_energy_eV_per_atom": 5.29, "band_gap_eV": 0.0, "states_at_fermi_level_per_eV_per_atom": 0.04, "unenhanced_sommerfeld_coefficient_mJ_per_K2_per_mol_of_atoms": 0.1, "density_g_per_cm3": 6.4, "volume_Å3_per_atom": 30.65, "magnetic_order": "none", "formation_energy_with_spin_orbit_eV_per_atom": -1.654, "band_gap_with_spin_orbit_eV": 0.0, "states_at_fermi_level_with_spin_orbit_per_eV_per_atom": 0.07, "dimensions_of_bonding": 3, "is_polar": false, "nearest_neighbours_Å": {"La–As": 3.05, "La–P": 3.11, "La–Bi": 3.2}, "neighbours": {"La1": "3 As (1 at 3.06 and 2 at 3.15 Å), 2 P at 3.11 Å and 1 Bi at 3.20 Å", "La2": "3 As (2 at 3.05 and 1 at 3.16 Å), 1 P at 3.11 Å and 2 Bi at 3.21 Å [LaAs₃P, with angles of 91, 92, 93 and 176°]", "Bi": "6 La (2 at 3.20 and 4 at 3.21 Å) [octahedron]", "As1": "6 La (4 at 3.15 and 2 at 3.16 Å)", "As2": "6 La (4 at 3.05 and 2 at 3.06 Å)", "P": "6 La at 3.11 Å"}, "lowest_mixture_of_other_formulas": [{"formula": "LaAs", "space_group": "Fm-3m", "share_of_atoms": 0.5, "formation_energy_eV_per_atom": -1.834, "structure_is_from": "the Materials Project"}, {"formula": "LaBi", "space_group": "Fm-3m", "share_of_atoms": 0.25, "formation_energy_eV_per_atom": -1.305, "structure_is_from": "the Materials Project"}, {"formula": "LaP", "space_group": "Fm-3m", "share_of_atoms": 0.25, "formation_energy_eV_per_atom": -1.819, "structure_is_from": "the Materials Project"}], "energy_above_that_mixture_meV_per_atom": 47}, "notes_on_the_results": {"notes": ["The states at the Fermi level are averaged over about 0.1 eV. Its bands overlap so little that this average may be what gives it most of them, so they and the Sommerfeld coefficient are only rough.", "Through its 3 As and 2 P, La1 shares edges with 8 La, and corners with 9 La (La–P/As–La 93 to 180°). Through its 3 As and 1 P, La2 shares edges with 5 La, and corners with 10 La (La–As/P–La 93 to 180°). That count leaves out Bi.", "The formation energy is relative to double hcp La, rhombohedral Bi, grey As and black P (measured enthalpies usually start from red P or else from white P, which lies higher).", "No lower state came from starting with parallel spins.", "It has no gap, as the valence and conduction bands overlap, by at least 0.14 eV.", "With spin–orbit coupling it has no gap, as the valence and conduction bands overlap by at least 0.33 eV. Without it there is none, as they overlap by at least 0.14 eV. The two overlaps come from different k-points, so a change in them needn't all be the coupling's.", "Its bands, in r²SCAN+rVV10, touch or overlap only slightly, and that functional can close a real gap."], "on_the_method": {"known_error": "On compounds with a large volume per atom in our tests, it missed measured formation enthalpies by 0.06 eV per atom and volumes by 1.7% on average. Its competing phases and elements may have used any of our builds. Put on one zero, their energies agreed within 0.13 meV per atom in nine of ten, but about one magnetic run in fifty ended in another state."}}, "run_times": {"relaxation_and_ground_state": ["The learned potential PET-MAD, first guess at the structure, which DFT may not use (8 atoms): 10 s on 4 vCPUs (AMD EPYC).", "r²SCAN+rVV10 single point, 2 runs (8 atoms): 14 s (140 k-points, light settings) and 16 s (36 k-points, spin-polarised) on 4 vCPUs (AMD EPYC).", "r²SCAN+rVV10 single point, 3 runs (8 atoms): from 8 s (140 k-points, spin-polarised, light settings) to 15 s (384 k-points) on 16 vCPUs (AMD EPYC), summing to 32 s.", "r²SCAN+rVV10 relaxation (8 atoms, 144 k-points, 4 steps): 11 s on 16 vCPUs (AMD EPYC).", "r²SCAN+rVV10 single point with band energies, 2 runs (8 atoms, 200 k-points): 8 s (bands at 12 k-points) and 13 s (bands at 269 k-points) on 16 vCPUs (AMD EPYC).", "r²SCAN+rVV10 single point with density of states (8 atoms, 80 k-points, 640-point k-mesh for the density of states): 16 s on 16 vCPUs (AMD EPYC).", "r²SCAN+rVV10+SOC single point with density of states (8 atoms, 80 k-points, 640-point k-mesh for the density of states): 36 s on 16 vCPUs (AMD EPYC).", "r²SCAN+rVV10+SOC single point with band energies (8 atoms, 80 k-points, bands at 14 k-points): 16 s on 16 vCPUs (AMD EPYC).", "Together these used 38 vCPU-minutes."]}}